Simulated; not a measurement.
{"material": "amorphous SiO₂/largely crystalline HfO₂ with an oxide layer of 75% Dy and 25% Sc", "family": "dipole layers between amorphous silica and largely crystalline hafnia", "design": {"dopant": "Sc", "codopant": "Dy", "share": 75}, "added_cations_1e14_per_cm2": {"Dy": 5.44, "Sc": 1.81}, "method": "Learned potentials made this structure. NEP89 quenched the two films, and PET-MAD relaxed them, and then, with every mass set to 25 u, melted the middle of the stack at 5000 K, held it at 3200 K for 4.5 ps, cooled it to 1400 K in 9 ps and then to 100 K, and relaxed it. r²SCAN in our DFT code at 500 eV (PAW, Γ point, dipole correction) then relaxed it for up to 12 steps, towards 0.12 eV/Å. Atoms tagged 0 stayed where the potentials put them, and those tagged 2 moved as one body. The undoped stacks' and crystalline oxides' values were calculated beforehand in our DFT code, with the same PAW files. A threshold shift is the vacuum step of a blank, which is the same stack with a layer of HfO₂, less this stack's. The learned potential is poor for open 4f shells, so it melted Y in place of Dy, and only the DFT relaxation tells the two apart. There Dy is trivalent, with its 4f electrons held in the core, so their levels are left out of the gap.", "check_against_measurements": "This method missed its check: for six elements, differences between mean shifts were 0.32 V off, where 0.25 was allowed and predicting no change gives 0.44. That supports a large change's direction, and not its size. The other quantities are unchecked. Measured with Dy alone, in other stacks: about −0.25 V from a 1 nm cap, of which an unknown share reached the interface (Van Elshocht et al., Journal of Vacuum Science and Technology B 27, 209, 2009). Measured with Sc alone, in other stacks: −0.05 V for a whole film of its oxide, with fixed charge taken out (Adachi et al., ECS Transactions 11(4), 157, 2007).", "limits": "There is no silicon channel, gate metal or fixed charge, and the layer was put at the interface by hand. The potentials have no explicit long-range electrostatics. PET-MAD's energies favour large dipoles more than r²SCAN's do, so it probably exaggerates differences between layers. The slab's free faces can set its gap. The melt's height is fixed by an assumed volume for each oxide, which the added thickness mostly repeats.", "note": "This is one small glass. Its step scatters from glass to glass by 0.6 to 1.2 V, depending on the layer, so only the mean of many is a prediction. A state's shares are as our DFT code divides it among the atoms, and another division would give other shares.", "caution": "Some of these results are doubtful; see the notes after them.", "zero_of_the_shifts": "The blank only adds HfO₂ to HfO₂, which should shift nothing, yet its vacuum step lies 0.26 ± 0.05 V from that of the stack with no layer, for an unknown cause. So the zero of these shifts is unsure by about that much, and those from the blank were mostly more negative than the measured ones.", "threshold_shift_of_all_cells_V": {"mean": -0.432, "standard_error": 0.078, "cells": 127, "mean_from_the_stack_with_no_layer": -0.169}, "r2SCAN": {"vacuum_step_hafnia_less_silica_eV": -0.424, "slab_gap_eV": 4.192, "highest_filled_state_shares": {"O": 0.93, "Si": 0.0, "Hf": 0.07, "Dy": 0.0, "Sc": 0.0}, "lowest_empty_state_shares": {"O": 0.25, "Si": 0.03, "Hf": 0.01, "Dy": 0.08, "Sc": 0.63}, "threshold_shift_V": -1.125, "largest_force_left_eV_per_angstrom": 0.111, "dopants": {"Dy": {"effective_coordination_number": 5.08, "oxygen_bond_angstrom": 2.244, "share_of_its_oxygens_on_Si": 0.6, "share_of_its_oxygens_on_Hf": 0.36}, "Sc": {"effective_coordination_number": 3.77, "oxygen_bond_angstrom": 2.017, "share_of_its_oxygens_on_Si": 0.75, "share_of_its_oxygens_on_Hf": 0.25}}, "Si_O_Si_bridges": 39, "oxygens_on_one_Si": 18, "O_O_bonds": 0}, "structure_from_the_learned_potentials": {"cell_angstrom": [10.5, 10.5, 29.0], "elements": "O O Si O O O O O O O Si O O O Si Si O O Si Si O O Si Si O O Si O Si Si O Si Si Si Si Si O Si Si O Si O Si O O O O O Si O O O O O O Si O O O O O O O Si O O Si O O O O O Hf O O Hf O O O O O Hf Hf Hf O Hf O O O O Hf O O O Hf O O Hf Hf O O O O O O O Hf O O O Hf Hf Hf O O O O O O O O Hf O O O Hf Hf Hf O Hf O Hf O O Hf O O O O Hf Hf Hf O O O O Dy O O Sc O Dy Dy O O O Dy Sc Dy Dy O O O O", "tags": "01011101001011010000100101111100011100000000010100001111011111011111100021121221221111222221221111221121121221112112212122112112122221121122122111111111111111111111", "positions_angstrom": [[8.918, 8.432, 8.265], [5.808, 10.043, 10.642], [9.775, 1.052, 7.031], [8.175, 10.298, 9.974], [10.409, 8.769, 10.343], [6.772, 9.885, 15.303], [4.837, 8.443, 7.863], [1.571, 8.618, 12.456], [6.283, 1.078, 8.479], [0.777, 1.049, 6.444], [6.844, 8.433, 16.079], [5.702, 6.305, 5.434], [0.586, 0.671, 11.301], [4.875, 6.685, 9.868], [7.134, 6.383, 6.307], [1.032, 1.608, 15.021], [3.78, 4.45, 5.179], [2.109, 9.531, 5.319], [1.842, 8.138, 6.16], [5.511, 2.351, 7.833], [5.651, 8.064, 17.075], [2.535, 3.349, 7.133], [4.111, 5.93, 5.83], [9.319, 4.096, 10.27], [6.579, 3.515, 7.61], [3.574, 0.609, 11.845], [0.284, 1.512, 9.947], [2.369, 4.769, 12.001], [6.202, 0.912, 15.253], [8.89, 8.845, 9.788], [4.159, 5.885, 7.454], [8.142, 3.76, 7.332], [2.794, 3.078, 8.702], [6.545, 2.302, 12.649], [1.714, 5.152, 10.592], [0.662, 7.815, 11.421], [8.94, 2.442, 6.732], [2.239, 0.499, 6.017], [9.228, 8.556, 6.674], [8.087, 7.658, 5.905], [5.133, 6.892, 8.297], [8.111, 5.044, 6.307], [3.501, 2.99, 5.869], [4.367, 2.756, 8.902], [4.866, 2.257, 6.359], [7.966, 2.794, 13.21], [2.849, 6.98, 5.511], [8.367, 4.954, 11.23], [3.508, 9.333, 8.192], [3.264, 0.193, 7.298], [6.653, 6.576, 7.849], [2.259, 8.384, 7.729], [7.276, 6.705, 12.65], [1.765, 6.814, 10.649], [9.722, 2.574, 10.713], [4.272, 9.878, 11.119], [0.204, 7.961, 6.217], [2.609, 4.524, 9.425], [6.798, 1.848, 11.068], [8.417, 8.199, 16.525], [4.512, 8.706, 12.223], [3.815, 3.653, 15.796], [8.663, 4.085, 8.843], [6.789, 0.632, 9.981], [3.393, 9.57, 9.781], [8.033, 7.686, 10.525], [8.454, 6.539, 11.601], [1.683, 2.103, 9.375], [0.204, 4.866, 10.202], [9.102, 10.183, 6.422], [2.8, 1.732, 5.086], [9.939, 0.973, 8.651], [10.29, 8.065, 23.487], [5.061, 0.135, 20.318], [9.835, 1.61, 17.09], [6.79, 2.817, 23.49], [1.445, 5.2, 20.2], [1.543, 4.11, 23.861], [3.29, 1.342, 22.1], [6.488, 5.253, 17.953], [10.288, 9.316, 21.904], [3.29, 2.816, 23.487], [3.796, 2.295, 17.167], [10.477, 9.033, 19.856], [10.492, 9.961, 18.069], [8.81, 3.166, 16.104], [8.54, 1.671, 23.914], [3.29, 6.593, 22.102], [6.791, 6.592, 22.101], [8.538, 9.36, 23.862], [8.54, 5.48, 22.389], [8.646, 10.221, 20.201], [10.291, 6.594, 22.098], [1.539, 1.669, 23.912], [1.097, 1.263, 18.34], [4.464, 5.758, 13.601], [3.035, 0.445, 18.218], [10.204, 4.091, 19.665], [3.29, 8.066, 23.489], [5.04, 1.67, 23.913], [10.219, 2.116, 19.598], [2.062, 1.878, 13.777], [10.289, 1.343, 22.101], [4.78, 3.196, 18.744], [9.984, 6.878, 12.078], [5.041, 6.92, 23.914], [5.271, 6.732, 18.515], [6.789, 9.315, 21.905], [10.289, 4.067, 21.907], [4.84, 1.032, 16.04], [6.642, 9.346, 19.713], [8.449, 1.237, 18.659], [6.791, 8.065, 23.488], [1.88, 8.197, 19.463], [1.836, 1.718, 16.404], [5.036, 4.11, 23.862], [8.536, 4.112, 23.864], [10.282, 2.616, 14.718], [6.79, 1.343, 22.102], [6.57, 7.502, 14.794], [8.542, 6.919, 23.914], [5.04, 0.229, 22.389], [10.01, 7.308, 19.077], [3.304, 5.879, 18.342], [3.29, 4.066, 21.904], [3.324, 4.325, 19.7], [6.718, 3.958, 19.561], [1.539, 0.23, 22.386], [5.114, 5.302, 20.256], [5.04, 5.48, 22.389], [5.039, 9.36, 23.862], [8.538, 0.231, 22.389], [6.79, 4.065, 21.906], [7.148, 7.497, 19.191], [3.334, 9.712, 19.758], [1.538, 9.36, 23.86], [0.042, 5.058, 17.905], [8.5, 5.037, 20.176], [3.29, 9.314, 21.904], [10.29, 2.816, 23.49], [1.334, 6.635, 18.249], [1.539, 5.48, 22.389], [1.539, 6.92, 23.914], [7.137, 2.097, 19.785], [6.046, 1.001, 13.582], [2.172, 2.996, 18.692], [3.485, 3.754, 13.684], [7.273, 1.99, 15.791], [0.901, 7.659, 16.61], [10.252, 9.129, 16.239], [7.149, 10.349, 18.081], [9.461, 1.279, 12.882], [3.896, 6.681, 11.78], [8.421, 3.479, 18.12], [8.473, 9.993, 12.883], [5.499, 3.48, 12.894], [6.716, 8.931, 13.07], [1.921, 0.079, 12.712], [6.525, 5.372, 14.197], [8.49, 6.196, 17.783], [8.211, 5.003, 15.686], [1.443, 0.115, 20.253], [0.487, 0.08, 14.644], [4.739, 8.275, 19.653]]}, "structure_after_r2SCAN": {"cell_angstrom": [10.5, 10.5, 29.0], "elements": "O O Si O O O O O O O Si O O O Si Si O O Si Si O O Si Si O O Si O Si Si O Si Si Si Si Si O Si Si O Si O Si O O O O O Si O O O O O O Si O O O O O O O Si O O Si O O O O O Hf O O Hf O O O O O Hf Hf Hf O Hf O O O O Hf O O O Hf O O Hf Hf O O O O O O O Hf O O O Hf Hf Hf O O O O O O O O Hf O O O Hf Hf Hf O Hf O Hf O O Hf O O O O Hf Hf Hf O O O O Dy O O Sc O Dy Dy O O O Dy Sc Dy Dy O O O O", "tags": "01011101001011010000100101111100011100000000010100001111011111011111100021121221221111222221221111221121121221112112212122112112122221121122122111111111111111111111", "positions_angstrom": [[8.918, 8.432, 8.265], [5.761, 10.125, 10.668], [9.775, 1.052, 7.031], [8.148, 10.316, 9.976], [10.405, 8.835, 10.305], [6.461, 9.911, 15.216], [4.837, 8.443, 7.863], [1.654, 8.631, 12.351], [6.283, 1.078, 8.479], [0.777, 1.049, 6.444], [6.508, 8.466, 16.011], [5.702, 6.305, 5.434], [0.517, 0.684, 11.297], [4.859, 6.712, 9.87], [7.134, 6.383, 6.307], [0.839, 1.706, 14.934], [3.78, 4.45, 5.179], [2.109, 9.531, 5.319], [1.842, 8.138, 6.16], [5.511, 2.351, 7.833], [5.262, 8.101, 16.938], [2.535, 3.349, 7.133], [4.111, 5.93, 5.83], [9.333, 4.152, 10.253], [6.579, 3.515, 7.61], [3.475, 0.665, 11.826], [0.274, 1.536, 9.948], [2.235, 4.877, 11.976], [5.956, 0.962, 15.183], [8.878, 8.876, 9.779], [4.159, 5.885, 7.454], [8.142, 3.76, 7.332], [2.794, 3.078, 8.702], [6.437, 2.379, 12.616], [1.686, 5.209, 10.518], [0.696, 7.865, 11.333], [8.94, 2.442, 6.732], [2.239, 0.499, 6.017], [9.228, 8.556, 6.674], [8.087, 7.658, 5.905], [5.133, 6.892, 8.297], [8.111, 5.044, 6.307], [3.501, 2.99, 5.869], [4.367, 2.756, 8.902], [4.866, 2.257, 6.359], [7.824, 2.905, 13.235], [2.849, 6.98, 5.511], [8.412, 5.013, 11.238], [3.508, 9.333, 8.192], [3.264, 0.193, 7.298], [6.653, 6.576, 7.849], [2.259, 8.384, 7.729], [7.394, 6.792, 12.717], [1.749, 6.872, 10.498], [9.744, 2.637, 10.709], [4.217, 9.947, 11.127], [0.204, 7.961, 6.217], [2.624, 4.521, 9.423], [6.824, 1.903, 11.054], [8.071, 8.25, 16.488], [4.48, 8.781, 12.226], [3.517, 3.726, 15.752], [8.663, 4.085, 8.843], [6.772, 0.667, 9.993], [3.382, 9.59, 9.773], [8.048, 7.71, 10.528], [8.513, 6.595, 11.62], [1.682, 2.104, 9.375], [0.192, 4.941, 10.059], [9.102, 10.183, 6.422], [2.8, 1.732, 5.086], [9.939, 0.973, 8.651], [9.883, 8.134, 23.384], [4.663, 0.205, 20.218], [9.557, 1.709, 17.012], [6.382, 2.886, 23.386], [1.052, 5.267, 20.103], [1.136, 4.179, 23.758], [2.883, 1.411, 21.997], [6.118, 5.31, 17.872], [9.881, 9.385, 21.8], [2.883, 2.885, 23.384], [3.498, 2.337, 17.095], [10.081, 9.107, 19.75], [10.102, 10.035, 17.959], [8.559, 3.232, 16.026], [8.133, 1.74, 23.81], [2.883, 6.662, 21.998], [6.384, 6.661, 21.998], [8.131, 9.429, 23.758], [8.133, 5.549, 22.286], [8.247, 10.291, 20.088], [9.884, 6.663, 21.994], [1.132, 1.738, 23.808], [0.754, 1.341, 18.264], [4.357, 5.803, 13.512], [2.701, 0.504, 18.126], [9.807, 4.145, 19.578], [2.883, 8.135, 23.385], [4.632, 1.739, 23.81], [9.85, 2.177, 19.507], [1.885, 1.976, 13.704], [9.882, 1.412, 21.998], [4.421, 3.261, 18.683], [10.054, 6.93, 12.042], [4.633, 6.989, 23.81], [4.886, 6.791, 18.404], [6.382, 9.384, 21.802], [9.882, 4.136, 21.804], [4.547, 1.126, 15.884], [6.242, 9.429, 19.613], [8.074, 1.306, 18.542], [6.384, 8.134, 23.385], [1.481, 8.27, 19.361], [1.569, 1.804, 16.341], [4.628, 4.18, 23.759], [8.129, 4.181, 23.76], [10.081, 2.703, 14.651], [6.383, 1.412, 21.998], [6.307, 7.526, 14.72], [8.135, 6.988, 23.81], [4.633, 0.298, 22.285], [9.634, 7.374, 18.993], [2.913, 5.946, 18.246], [2.882, 4.135, 21.8], [2.932, 4.401, 19.607], [6.326, 4.015, 19.481], [1.131, 0.299, 22.283], [4.717, 5.382, 20.154], [4.632, 5.549, 22.286], [4.632, 9.429, 23.758], [8.131, 0.3, 22.285], [6.382, 4.134, 21.802], [6.74, 7.576, 19.093], [2.943, 9.767, 19.665], [1.131, 9.429, 23.756], [-0.331, 5.12, 17.814], [8.107, 5.117, 20.063], [2.883, 9.383, 21.801], [9.883, 2.885, 23.386], [0.953, 6.703, 18.16], [1.132, 5.549, 22.286], [1.131, 6.989, 23.81], [6.776, 2.154, 19.683], [5.912, 1.079, 13.508], [1.83, 3.051, 18.61], [3.352, 3.832, 13.633], [7.036, 2.003, 15.773], [0.567, 7.739, 16.511], [9.904, 9.184, 16.147], [6.758, 10.419, 17.969], [9.337, 1.371, 12.836], [3.777, 6.796, 11.754], [8.069, 3.526, 18.025], [8.383, 10.069, 12.917], [5.36, 3.539, 12.786], [6.64, 8.952, 13.041], [1.839, 0.128, 12.732], [6.429, 5.419, 14.088], [8.116, 6.253, 17.736], [7.952, 5.074, 15.653], [1.051, 0.185, 20.143], [0.308, 0.177, 14.54], [4.34, 8.348, 19.511]]}, "notes_on_the_results": {"known_limit": "Where our DFT code holds a lanthanide's 4f shell in the core, it uses pslibrary's PAW files with an added f projector. That projector was set by agreement with VASP, so a repeat in VASP isn't wholly independent. "}, "run_times": ["melt and quench of 2 cells with the learned potential PET-MAD, 64 runs (164 atoms): 2,870 to 5,125 s each on 4 vCPUs (AMD EPYC).", "r²SCAN relaxation in our DFT code, 128 runs (164 atoms): 122 to 1,159 s each on 16 vCPUs (AMD EPYC, Intel Xeon).", "HSE06 single point in our DFT code, 4 runs (164 atoms): 461 to 818 s each on 16 vCPUs (AMD EPYC, Intel Xeon)."]}